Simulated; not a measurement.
{"material": "amorphous Hf₅₁Ti₂₇Si₂₂ oxide", "nominal_atomic_percent": {"Hf": 17.0, "O": 66.67, "Si": 7.33, "Ti": 9.0}, "how_its_cells_were_made": "The learned potential PET-MAD-S 1.6 cooled 6 melts of about 100 atoms (starting temperature 3800 to 4400 K) at 85 to 97 K/ps, with its pressure corrected to DFT's, to 45% of their starting temperature, and then to 300 K in a few ps. VASP, in r²SCAN+rVV10 without spin, then relaxed each glass's atoms and volume at 0 K. Springs kept the hot anions from pairing. So fast a quench leaves more disorder than a real glass has, and the composition may really crystallise or unmix.", "cell": "Number 1 of 6. One cell's values scatter about the glass's.", "atoms_in_the_cell": {"Hf": 17, "O": 66, "Si": 7, "Ti": 9}, "structure": {"method": "A learned potential's quench, last relaxed in r²SCAN+rVV10 by our DFT code.", "cubic_cell_side_angstrom": 10.667, "positions_angstrom": {"Hf": [[3.0, 5.45, 7.84], [1.84, 5.03, 4.05], [6.89, 9.48, 0.28], [4.51, 4.06, 1.58], [0.09, 0.65, 8.32], [7.49, 8.71, 3.96], [6.81, 6.17, 6.05], [1.76, 7.95, 2.44], [5.99, 5.94, 9.26], [8.41, 3.43, 7.61], [9.16, 2.15, 0.17], [9.51, 5.85, 3.81], [6.6, 9.09, 7.55], [6.91, 3.29, 4.42], [7.04, 6.1, 1.87], [3.88, 0.14, 8.5], [2.04, 1.69, 6.09]], "O": [[7.65, 3.28, 9.86], [5.83, 9.83, 4.21], [4.8, 4.56, 8.31], [5.74, 4.35, 5.82], [7.67, 6.52, 10.43], [9.17, 1.83, 8.63], [1.75, 4.55, 9.19], [4.47, 2.06, 9.14], [3.21, 7.71, 1.07], [1.3, 6.71, 8.07], [0.46, 1.04, 4.76], [2.97, 3.39, 7.32], [2.1, 1.12, 9.27], [3.11, 9.01, 9.27], [4.4, 2.09, 2.67], [3.82, 6.51, 9.4], [10.49, 3.58, 10.5], [7.78, 8.94, 9.13], [1.18, 9.34, 3.82], [3.96, 1.31, 6.82], [0.66, 6.34, 2.81], [8.75, 5.24, 2.08], [9.55, 8.03, 4.1], [10.08, 4.68, 8.05], [2.78, 7.23, 4.06], [9.57, 1.84, 2.12], [10.39, 0.53, 10.43], [5.44, 8.14, 10.32], [5.56, 2.05, 5.27], [6.53, 2.44, 7.8], [8.4, 2.21, 5.75], [3.05, 5.44, 5.75], [3.13, 3.29, 0.36], [1.79, 1.6, 2.4], [5.19, 6.94, 5.11], [9.66, 10.56, 6.71], [0.33, 9.2, 9.09], [0.23, 5.78, 5.42], [0.12, 3.92, 3.67], [5.78, 10.57, 9.19], [3.14, 4.89, 2.65], [5.62, 10.56, 1.49], [7.47, 6.62, 3.89], [7.02, 0.12, 6.43], [7.61, 0.77, 0.02], [7.46, 8.18, 5.94], [4.75, 9.71, 6.91], [5.53, 5.43, 0.58], [5.91, 7.19, 7.7], [0.43, 8.31, 6.37], [8.7, 10.4, 4.42], [9.03, 7.14, 7.81], [7.32, 5.11, 7.86], [3.17, 7.68, 6.77], [9.23, 8.83, 0.38], [1.01, 9.24, 1.11], [3.34, 0.51, 4.48], [0.63, 2.22, 7.26], [5.75, 2.46, 0.74], [10.41, 6.26, 10.12], [6.13, 4.46, 2.92], [2.53, 2.93, 4.48], [8.3, 4.74, 5.31], [6.96, 1.8, 3.03], [7.12, 8.23, 1.96], [1.88, 10.4, 7.14]], "Si": [[10.63, 9.6, 0.01], [3.83, 7.89, 10.27], [5.8, 1.39, 2.0], [3.64, 6.97, 5.37], [3.02, 1.7, 3.43], [8.45, 0.57, 5.84], [0.16, 4.8, 9.54]], "Ti": [[0.22, 2.11, 3.26], [4.96, 3.04, 6.99], [2.74, 2.82, 9.41], [1.75, 8.6, 7.65], [10.5, 6.48, 7.03], [5.08, 0.21, 5.43], [6.39, 1.88, 9.68], [9.02, 7.45, 9.68], [10.5, 9.46, 4.9]]}}, "density": {"method": "The volume that VASP's r²SCAN+rVV10 gave after the learned potential's quench.", "known_error": "It was 4% from the measured density (root mean square) in 45 oxide glasses and dense films.", "g_per_cm3": 6.45}, "thermal_conductivity": {"method": "Calculated by the harmonic theory of Allen and Feldman, in r²SCAN+rVV10 without spin, by our plane-wave PAW DFT code. That relaxed the cell's atoms again at its volume, to 0.003 eV/Å, and found its force constants by perturbation theory, at 500 eV and Γ. They were interpolated to 4×4×4 wavevectors, with the long-ranged forces of the Born charges. A mode's diffusivity sums its couplings to the others by the heat flux, and we gave that sum's delta function a Gaussian's standard deviation of 1.3 meV, which is four spacings of the lower half of the modes. The modes have Bose–Einstein statistics, and the structure is frozen at every temperature. Anharmonicity, the long free paths of sound waves, any electrons' heat and a film's interfaces are left out.", "known_error": "It usually reads low, and it failed its check on films. For about 55 bulk oxide glasses at room temperature, it gave a median 0.8 of the measured value, and 0.65 to 1.1 for eight in ten. About a quarter of those were measured as diffusivities, which we multiplied by our own heat capacities. For 19 oxide and nitride films the median was 0.8 too, but that range was 0.5 to 1.6, and it predicted the changes between one laboratory's films no better than assuming none. In–Zn and In–Ga–Zn oxides read 0.45 to 0.75, and no oxide of Hf or Zr could be checked. Other temperatures are nearly unchecked, and the cold values can be much lower still, as Si₃N₄'s was at 100 K.", "at_300_k_w_per_m_k": 0.747, "along_x_y_and_z_at_300_k_w_per_m_k": [0.757, 0.74, 0.743], "by_temperature_w_per_m_k": {"100 K": 0.348, "150 K": 0.492, "200 K": 0.602, "250 K": 0.685, "300 K": 0.747, "400 K": 0.827, "500 K": 0.873, "600 K": 0.902}}, "dielectric_response": {"method": "Perturbation theory in r²SCAN+rVV10 by our DFT code, on a shifted 2×2×2 mesh, with the ions' part from the harmonic modes at Γ. One soft mode can dominate that part in a cell.", "known_error": "These weren't themselves checked against measurements. In 356 oxide cells both constants were a median 2% above those of a method in VASP, whose static constant erred by about 25% against measured oxides. That one was 1.6 to 1.8 times too high for five of nine films with much La or Zr, and only 0.4 to 0.6 of the four highest measured constants, those of Nb₂O₅, SrTa₂O₆, LaLuO₃ and a bismuth borate.", "electronic_dielectric_constant": 4.1, "static_dielectric_constant": 16.2, "mean_born_charges_e": {"Hf": 5.03, "O": -2.3, "Si": 3.62, "Ti": 4.58}}, "run_times": ["r²SCAN+rVV10 relaxation, perturbation theory with a field and Allen–Feldman sums in our DFT code (99 atoms): 639 s on 16 vCPUs (AMD EPYC)."]}